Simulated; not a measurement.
{"material": "amorphous SiO₂/largely crystalline HfO₂ with an oxide layer of 75% Al and 25% Sn", "family": "dipole layers between amorphous silica and largely crystalline hafnia", "design": {"dopant": "Sn", "codopant": "Al", "share": 75}, "added_cations_1e14_per_cm2": {"Al": 5.44, "Sn": 1.81}, "method": "Learned potentials made this structure. NEP89 quenched the two films, and PET-MAD relaxed them, and then, with every mass set to 25 u, melted the middle of the stack at 5000 K, held it at 3200 K for 4.5 ps, cooled it to 1400 K in 9 ps and then to 100 K, and relaxed it. r²SCAN at 500 eV (PAW, Γ point, dipole correction) then relaxed it for up to 12 steps, towards 0.12 eV/Å. Atoms tagged 0 stayed where the potentials put them, and those tagged 2 moved as one body. The undoped stacks' and crystalline oxides' values were calculated beforehand in the DFT code, with the same PAW files. A threshold shift is the vacuum step of a blank, which is the same stack with a layer of HfO₂, less this stack's.", "check_against_measurements": "This method missed its check: for six elements, differences between mean shifts were 0.32 V off, where 0.25 was allowed and predicting no change gives 0.44. That supports a large change's direction, and not its size. The other quantities are unchecked. Measured with Al alone, in other stacks: +40 mV for each 10¹⁴/cm² (Suarez-Segovia et al., IEEE Electron Device Letters), and +0.12 V for 0.56 nm of its oxide (Zheng et al., IEEE Transactions on Electron Devices, 2022). No measured shift was compared for Sn.", "limits": "There is no silicon channel, gate metal or fixed charge, and the layer was put at the interface by hand. The potentials have no explicit long-range electrostatics. PET-MAD's energies favour large dipoles more than r²SCAN's do, so it probably exaggerates differences between layers. The slab's free faces can set its gap. The melt's height is fixed by an assumed volume for each oxide, which the added thickness mostly repeats.", "note": "This is one small glass. Its step scatters from glass to glass by 0.6 to 1.2 V, depending on the layer, so only the mean of many is a prediction. A state's shares are as the DFT code divides it among the atoms, and another division would give other shares.", "zero_of_the_shifts": "The blank only adds HfO₂ to HfO₂, which should shift nothing, yet its vacuum step lies 0.26 ± 0.05 V from that of the stack with no layer, for an unknown cause. So the zero of these shifts is unsure by about that much, and those from the blank were mostly more negative than the measured ones. This layer's mean shift is negative from the blank and positive from the stack with no layer, so the calculation doesn't show which way it moves a threshold.", "threshold_shift_of_all_cells_V": {"mean": -0.05, "standard_error": 0.076, "cells": 117, "mean_from_the_stack_with_no_layer": 0.253}, "r2SCAN": {"vacuum_step_hafnia_less_silica_eV": -1.973, "slab_gap_eV": 3.868, "highest_filled_state_shares": {"Si": 0.02, "O": 0.95, "Hf": 0.0, "Al": 0.03, "Sn": 0.0}, "lowest_empty_state_shares": {"Si": 0.02, "O": 0.56, "Hf": 0.11, "Al": 0.05, "Sn": 0.26}, "threshold_shift_V": 0.465, "largest_force_left_eV_per_angstrom": 0.058, "dopants": {"Al": {"effective_coordination_number": 3.85, "oxygen_bond_angstrom": 1.767, "share_of_its_oxygens_on_Si": 0.52, "share_of_its_oxygens_on_Hf": 0.43}, "Sn": {"effective_coordination_number": 5.43, "oxygen_bond_angstrom": 2.045, "share_of_its_oxygens_on_Si": 0.18, "share_of_its_oxygens_on_Hf": 0.73}}, "Si_O_Si_bridges": 42, "oxygens_on_one_Si": 12, "O_O_bonds": 0}, "structure_from_the_learned_potentials": {"cell_angstrom": [10.5, 10.5, 29.0], "elements": "Si O O O O O O Si O Si O O Si O Si Si O O O O O O O Si O Si Si Si O Si O O Si O Si O O O Si Si O O O O O O Si Si O O O O O O Si Si O O O O O Si Si O O O O Si O Si O Si O Hf Hf O Hf Hf Hf O O Hf Hf O O Hf Hf O Hf O O O O O O O Hf O Hf Hf O O O Hf O O O O O O Hf O O Hf O O O Hf O O O Hf O O O Hf O Hf O O O O O O O Hf Hf O Hf Hf O O O O Al Sn Al O Al O O O Al O O O Al Al O O Sn O O O O", "tags": "000101010101000101100110101010011100000101101001111000110010110010111110122221212221221211212122211112212211221111111222222112211121212112212111111111111111111111111", "positions_angstrom": [[4.192, 7.309, 6.461], [10.113, 2.678, 7.137], [5.676, 0.878, 5.339], [4.085, 5.246, 12.781], [7.445, 2.252, 6.845], [3.801, 7.759, 12.537], [2.158, 2.069, 6.616], [5.785, 9.885, 11.267], [2.629, 6.923, 6.234], [1.459, 0.3, 13.959], [1.363, 6.406, 8.562], [2.203, 6.09, 11.069], [7.486, 5.762, 8.796], [6.693, 7.176, 8.683], [5.198, 10.013, 6.158], [8.482, 0.278, 10.035], [8.448, 8.192, 6.595], [7.649, 5.178, 10.25], [10.394, 8.136, 13.015], [10.499, 6.681, 6.194], [5.989, 3.708, 5.472], [3.712, 2.83, 10.579], [0.734, 8.175, 10.472], [3.377, 1.341, 7.412], [0.036, 7.425, 16.087], [1.363, 6.176, 6.934], [7.684, 2.894, 12.348], [5.959, 2.256, 6.222], [4.737, 0.599, 11.588], [1.162, 3.162, 7.298], [6.44, 9.789, 7.18], [8.077, 6.933, 12.12], [0.948, 6.58, 10.159], [9.799, 10.294, 11.108], [8.837, 1.728, 7.442], [5.156, 6.067, 6.102], [8.263, 9.516, 8.998], [6.666, 4.734, 7.842], [5.213, 7.354, 9.299], [4.078, 4.102, 13.927], [4.788, 8.552, 5.555], [6.24, 2.877, 11.566], [4.702, 6.295, 10.411], [4.737, 2.256, 7.322], [7.09, 0.227, 10.813], [1.644, 3.34, 8.853], [6.424, 5.077, 6.248], [4.735, 2.23, 11.692], [4.14, 2.703, 13.139], [2.181, 7.023, 14.745], [5.587, 4.142, 14.711], [8.926, 6.031, 8.112], [8.643, 1.626, 9.05], [3.774, 10.405, 6.828], [6.442, 2.701, 15.114], [8.66, 5.589, 11.459], [4.245, 7.67, 8.059], [7.83, 5.786, 5.747], [5.302, 8.791, 10.16], [1.404, 4.589, 6.611], [1.516, 10.03, 12.422], [0.366, 9.065, 11.776], [8.938, 6.659, 6.602], [8.978, 0.225, 6.83], [0.336, 1.413, 13.625], [2.813, 1.052, 8.909], [10.137, 5.794, 10.781], [2.329, 2.278, 9.894], [1.211, 1.946, 10.953], [3.662, 6.369, 11.693], [8.398, 4.374, 12.504], [8.029, 9.513, 7.388], [8.139, 5.975, 15.784], [9.532, 1.46, 23.234], [4.284, 9.294, 22.133], [0.786, 7.855, 23.657], [6.033, 1.459, 23.234], [0.582, 3.353, 18.022], [9.532, 6.71, 23.233], [2.555, 9.152, 18.03], [2.534, 8.177, 21.84], [7.782, 9.297, 22.136], [2.534, 6.706, 23.23], [5.686, 4.516, 17.864], [0.78, 5.414, 23.6], [0.783, 4.043, 22.131], [9.423, 5.722, 19.641], [7.778, 5.416, 23.606], [2.66, 0.231, 19.397], [4.359, 9.534, 19.902], [7.784, 2.609, 23.66], [0.836, 9.601, 19.926], [6.034, 2.929, 21.845], [4.284, 9.303, 15.847], [7.784, 7.858, 23.661], [4.283, 7.855, 23.659], [7.782, 4.046, 22.134], [1.09, 1.593, 19.175], [7.812, 8.341, 18.491], [6.055, 0.406, 19.57], [7.718, 9.544, 20.054], [2.533, 2.927, 21.839], [4.281, 2.606, 23.659], [4.43, 8.255, 17.801], [7.778, 0.167, 23.609], [9.521, 0.207, 21.649], [6.364, 6.988, 17.783], [4.212, 6.825, 19.328], [0.786, 2.605, 23.658], [2.529, 0.202, 21.648], [2.508, 5.623, 19.438], [7.694, 6.866, 19.935], [4.287, 4.337, 20.012], [4.307, 2.892, 18.4], [9.52, 9.52, 18.086], [3.417, 1.205, 17.478], [9.37, 6.992, 18.067], [0.784, 9.293, 22.132], [9.532, 8.181, 21.845], [6.028, 0.206, 21.649], [0.78, 0.164, 23.601], [4.283, 4.044, 22.132], [2.53, 5.452, 21.647], [7.942, 1.486, 19.722], [2.865, 0.829, 14.497], [6.034, 6.707, 23.233], [6.027, 5.456, 21.647], [5.961, 5.702, 19.52], [3.058, 4.399, 15.106], [0.772, 6.854, 19.735], [4.284, 0.164, 23.604], [9.565, 1.971, 17.837], [6.034, 8.18, 21.845], [6.074, 1.924, 18.187], [9.521, 5.456, 21.648], [6.289, 5.639, 16.124], [9.751, 0.531, 19.421], [9.533, 2.931, 21.845], [2.533, 1.457, 23.232], [0.731, 8.154, 18.139], [4.283, 5.413, 23.603], [9.29, 4.511, 17.966], [7.662, 4.292, 19.898], [0.644, 4.304, 19.848], [10.428, 1.447, 11.949], [7.807, 2.959, 18.235], [0.687, 8.056, 14.605], [6.015, 7.029, 14.411], [3.948, 0.62, 15.821], [0.641, 4.786, 16.388], [8.814, 2.014, 11.623], [4.332, 6.686, 16.287], [6.909, 7.664, 13.075], [5.393, 1.598, 15.551], [6.212, 9.142, 12.647], [2.576, 4.007, 18.082], [2.222, 5.68, 16.033], [9.693, 5.896, 16.55], [7.35, 2.332, 13.842], [6.112, 9.494, 18.017], [4.07, 7.776, 14.533], [7.362, 3.39, 16.266], [1.01, 9.684, 15.031], [2.115, 6.587, 17.639], [4.217, 1.587, 19.901]]}, "structure_after_r2SCAN": {"cell_angstrom": [10.5, 10.5, 29.0], "elements": "Si O O O O O O Si O Si O O Si O Si Si O O O O O O O Si O Si Si Si O Si O O Si O Si O O O Si Si O O O O O O Si Si O O O O O O Si Si O O O O O Si Si O O O O Si O Si O Si O Hf Hf O Hf Hf Hf O O Hf Hf O O Hf Hf O Hf O O O O O O O Hf O Hf Hf O O O Hf O O O O O O Hf O O Hf O O O Hf O O O Hf O O O Hf O Hf O O O O O O O Hf Hf O Hf Hf O O O O Al Sn Al O Al O O O Al O O O Al Al O O Sn O O O O", "tags": "000101010101000101100110101010011100000101101001111000110010110010111110122221212221221211212122211112212211221111111222222112211121212112212111111111111111111111111", "positions_angstrom": [[4.192, 7.309, 6.461], [10.113, 2.678, 7.137], [5.676, 0.878, 5.339], [4.047, 5.19, 12.687], [7.445, 2.252, 6.845], [3.752, 7.71, 12.389], [2.158, 2.069, 6.616], [5.801, 9.871, 11.239], [2.629, 6.923, 6.234], [1.442, 0.169, 13.831], [1.363, 6.406, 8.562], [2.148, 6.014, 11.026], [7.486, 5.762, 8.796], [6.693, 7.176, 8.683], [5.198, 10.013, 6.158], [8.493, 0.284, 10.018], [8.448, 8.192, 6.595], [7.631, 5.14, 10.233], [10.284, 8.142, 12.862], [10.499, 6.681, 6.194], [5.989, 3.708, 5.472], [3.772, 2.88, 10.43], [0.704, 8.141, 10.372], [3.377, 1.341, 7.412], [-0.092, 7.276, 15.83], [1.363, 6.176, 6.934], [7.69, 2.849, 12.224], [5.959, 2.256, 6.222], [4.742, 0.59, 11.422], [1.162, 3.162, 7.298], [6.44, 9.789, 7.18], [8.016, 6.89, 12.094], [0.907, 6.54, 10.126], [9.845, 10.31, 11.012], [8.837, 1.728, 7.442], [5.156, 6.067, 6.102], [8.263, 9.516, 8.998], [6.666, 4.734, 7.842], [5.213, 7.354, 9.299], [4.008, 3.975, 13.748], [4.788, 8.552, 5.555], [6.266, 2.863, 11.415], [4.683, 6.244, 10.342], [4.737, 2.256, 7.322], [7.145, 0.188, 10.862], [1.644, 3.34, 8.853], [6.424, 5.077, 6.248], [4.768, 2.211, 11.517], [4.104, 2.604, 12.946], [2.053, 6.837, 14.48], [5.514, 3.986, 14.517], [8.926, 6.031, 8.112], [8.643, 1.626, 9.05], [3.774, 10.405, 6.828], [6.375, 2.55, 14.907], [8.627, 5.556, 11.441], [4.245, 7.67, 8.059], [7.83, 5.786, 5.747], [5.326, 8.767, 10.155], [1.404, 4.589, 6.611], [1.538, 9.933, 12.302], [0.337, 9.048, 11.65], [8.938, 6.659, 6.602], [8.978, 0.225, 6.83], [0.263, 1.24, 13.569], [2.813, 1.052, 8.909], [10.104, 5.77, 10.773], [2.354, 2.293, 9.872], [1.306, 1.969, 11.007], [3.621, 6.299, 11.589], [8.377, 4.324, 12.473], [8.029, 9.513, 7.388], [8.007, 5.843, 15.53], [9.392, 1.235, 22.912], [4.144, 9.068, 21.811], [0.645, 7.629, 23.336], [5.893, 1.233, 22.913], [0.458, 3.152, 17.678], [9.392, 6.484, 22.911], [2.418, 8.951, 17.744], [2.394, 7.951, 21.519], [7.642, 9.071, 21.814], [2.393, 6.481, 22.908], [5.523, 4.355, 17.566], [0.64, 5.188, 23.278], [0.643, 3.817, 21.81], [9.31, 5.529, 19.335], [7.638, 5.191, 23.285], [2.522, 0.048, 19.085], [4.241, 9.314, 19.556], [7.644, 2.383, 23.338], [0.695, 9.402, 19.62], [5.893, 2.703, 21.523], [4.204, 9.158, 15.634], [7.644, 7.632, 23.339], [4.142, 7.629, 23.337], [7.642, 3.821, 21.812], [0.965, 1.382, 18.841], [7.693, 8.15, 18.187], [5.94, 0.226, 19.265], [7.602, 9.343, 19.746], [2.393, 2.701, 21.518], [4.141, 2.38, 23.337], [4.316, 8.121, 17.593], [7.638, -0.058, 23.287], [9.381, -0.018, 21.327], [6.209, 6.836, 17.523], [4.063, 6.62, 19.043], [0.645, 2.379, 23.336], [2.388, -0.023, 21.326], [2.363, 5.411, 19.136], [7.567, 6.663, 19.627], [4.152, 4.128, 19.708], [4.181, 2.712, 18.114], [9.386, 9.331, 17.767], [3.32, 1.001, 17.218], [9.248, 6.799, 17.781], [0.644, 9.067, 21.81], [9.392, 7.956, 21.523], [5.888, -0.02, 21.327], [0.64, -0.062, 23.28], [4.143, 3.818, 21.81], [2.39, 5.227, 21.325], [7.83, 1.285, 19.431], [2.832, 0.769, 14.306], [5.893, 6.481, 22.912], [5.887, 5.23, 21.325], [5.815, 5.518, 19.221], [2.961, 4.202, 14.912], [0.635, 6.658, 19.464], [4.143, -0.062, 23.282], [9.435, 1.768, 17.542], [5.894, 7.954, 21.523], [5.966, 1.772, 17.933], [9.381, 5.231, 21.326], [6.157, 5.516, 15.878], [9.626, 0.318, 19.106], [9.393, 2.705, 21.523], [2.393, 1.232, 22.91], [0.604, 7.958, 17.852], [4.143, 5.187, 23.281], [9.185, 4.318, 17.669], [7.525, 4.085, 19.585], [0.511, 4.088, 19.523], [10.452, 1.431, 11.884], [7.711, 2.769, 17.969], [0.612, 7.933, 14.401], [5.882, 6.922, 14.253], [3.908, 0.458, 15.595], [0.509, 4.616, 16.067], [8.861, 2.015, 11.521], [4.151, 6.509, 16.065], [6.824, 7.626, 13.002], [5.345, 1.432, 15.334], [6.161, 9.134, 12.642], [2.442, 3.798, 17.78], [2.102, 5.498, 15.767], [9.573, 5.725, 16.256], [7.307, 2.181, 13.657], [6.02, 9.348, 17.715], [3.93, 7.634, 14.362], [7.293, 3.234, 16.049], [1.081, 9.512, 14.897], [1.939, 6.371, 17.369], [4.088, 1.381, 19.612]]}, "run_times": ["melt and quench of 2 cells with the learned potential PET-MAD, 64 runs (165 atoms): 2,051 to 6,573 s each on 4 vCPUs (AMD EPYC, Intel Xeon).", "r²SCAN relaxation, 127 runs (165 atoms): 98 to 1,062 s each on 16 vCPUs (AMD EPYC, Intel Xeon).", "HSE06 single point, 3 runs (165 atoms): 389 to 684 s each on 16 vCPUs (AMD EPYC)."]}